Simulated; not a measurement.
{"formula": "ThIBr", "space_group": "P3m1", "property": "relaxed structure and formation energy", "method": {"name": "r²SCAN+rVV10", "program": "dft", "known_error": "On layered crystals in our tests, it missed measured formation enthalpies by 0.08 eV per atom and volumes by 1.9% on average. Its competing phases and elements may have used any of our builds. Put on one zero, their energies agreed within 0.13 meV per atom in nine of ten, but about one magnetic run in fifty ended in another state."}, "notes": ["In our tests the cohesive energies of Th to Cm missed by up to 1 eV per atom.", "The formation energy is relative to fcc Th, solid I₂ and solid Br₂.", "Thorium has no stable isotope, so this crystal is radioactive.", "r²SCAN+rVV10 can choose the wrong magnetic order, or give one to a crystal that really has none."], "structure": {"cell": {"a": 3.82, "c": 7.808}, "sites": [["Th", "1a", 0, 0, 0], ["I", "1b", "1/3", "2/3", 0.2983], ["Br", "1c", "2/3", "1/3", 0.7276]], "relaxed_in": "r²SCAN+rVV10", "before_relaxation": {"source": "a calculated one from the Alexandria database", "space_group": "P3m1", "cell": {"a": 3.832, "c": 8.679}, "sites": [["Th", "1a", 0, 0, 0], ["I", "1b", "1/3", "2/3", 0.2672], ["Br", "1c", "2/3", "1/3", 0.7561]]}}, "values": {"formation_energy_eV_per_atom": -1.451, "cohesive_energy_eV_per_atom": 4.55, "band_gap_eV": 0.42, "gap_is_direct": false, "least_direct_gap_eV": 0.66, "density_g_per_cm3": 7.38, "volume_Å3_per_atom": 32.89, "magnetic_order": "antiferromagnetic", "kind_of_order_is_decided_in_this_method": false, "net_moment_μB_per_formula_unit": 0.0, "dimensions_of_bonding": 2, "is_polar": true, "nearest_neighbours_Å": {"Th–Br": 3.06, "Th–I": 3.21}, "neighbours": {"Th": "3 Br at 3.06 Å, 3 I at 3.21 Å and 6 Th at 3.82 Å", "I": "3 Th at 3.21 Å", "Br": "3 Th at 3.06 Å"}, "energy_above_hull_meV_per_atom": null}, "notes_on_the_results": {"notes": ["A learned potential took the first steps in at least one of the crystal's relaxations, and DFT finished the one that gave this structure. No distortion of lower symmetry was looked for, except any that an order of spins or orbitals brings, so the crystal may be unstable against one.", "The energy above the hull has no value, since the competing phases weren't searched for spins that no one atom holds, which could lower them too. Nor were the elements, so the formation energy may be too low.", "Through its 3 I and 3 Br, Th shares edges with 6 Th.", "The strongest bonds, judged by their lengths, form layers, and the shortest contact between those is I–Br at 4.01 Å.", "The magnetic order is undecided, since the lowest states are too close to rank with confidence. The spin density's absolute value adds up to 0.88 μB per formula unit, and the moments within atomic spheres, without their signs, to 0.04. Before it's relaxed, this state lies 23 meV per atom below the one without spin. Another pattern of the spins is too close in energy to rank, so the pattern is in doubt, and with it the bands near the Fermi level. DFT often gives a crystal a spread spin that the real one lacks, so that spin, and any gap that it opens, may not be real.", "The lowest ferrimagnetic state lies 3.9 meV per atom above this one, with the full k-points and before either is relaxed.", "Its gap is called direct or indirect in the zone of the magnetic cell, which is twice as large as the crystal's primitive cell and folds its bands. The calculation leaves out spin–orbit coupling, which may narrow or close its gap. In our tests on 207 iodides, it took 0.2 eV off the gap in the median, and up to 0.5.", "Its bands and formation energy have no values with spin–orbit coupling, since the run with it ended with other moments than the run without, which may or may not be the coupling's doing."]}, "run_times": {"relaxation_and_ground_state": ["The learned potential PET-MAD, first guess at the structure, which DFT may not use (3 atoms): 10 s on 4 vCPUs (Intel Xeon).", "r²SCAN+rVV10 single point, 10 runs: from 5 s (3 atoms, 243 k-points, light settings) to 35 s (6 atoms, 128 k-points, spin-polarised, light settings) on 4 vCPUs (Intel Xeon), summing to 2.7 min.", "r²SCAN+rVV10 relaxation, 4 runs (3 atoms): from 11 s (108 k-points, 6 steps) to 16 s (450 k-points, 5 steps) on 4 vCPUs (Intel Xeon), summing to 54 s.", "r²SCAN+rVV10 relaxation (3 atoms, 2,700 k-points, 4 steps): 15 s on 16 vCPUs (Intel Xeon).", "r²SCAN+rVV10 single point, 2 runs (6 atoms, 1,500 k-points, spin-polarised): 5.8 to 6.0 min each on 4 vCPUs (Intel Xeon).", "r²SCAN+rVV10 single point, 2 runs (6 atoms, 1,500 k-points, spin-polarised): 5.3 to 9.7 min each on 16 vCPUs (Intel Xeon).", "r²SCAN+rVV10 single point, 13 runs: from 13 s (3 atoms, 192 k-points, light settings) to 2.2 min (3 atoms, 3,000 k-points, spin-polarised) on 4 vCPUs (Intel Xeon), summing to 9.7 min.", "r²SCAN+rVV10 relaxation (6 atoms, 200 k-points, spin-polarised, 6 steps): 70 s on 4 vCPUs (Intel Xeon).", "r²SCAN+rVV10 relaxation (6 atoms, 1,500 k-points, spin-polarised, 4 steps): 2.6 min on 16 vCPUs (Intel Xeon).", "r²SCAN+rVV10 single point with band energies (6 atoms, 1,500 k-points, bands at 184 k-points, spin-polarised): 1.9 min on 16 vCPUs (Intel Xeon).", "r²SCAN+rVV10 single point with band energies (6 atoms, 60 k-points, bands at 14 k-points, spin-polarised): 57 s on 4 vCPUs (Intel Xeon).", "r²SCAN+rVV10 single point with band energies, 2 runs (6 atoms, 1,500 k-points, spin-polarised): 5.8 min (bands at 45 k-points) and 7.1 min (bands at 68 k-points) on 4 vCPUs (Intel Xeon).", "r²SCAN+rVV10 single point with band energies, 2 runs (6 atoms, 1,500 k-points, spin-polarised): 3.9 min (bands at 68 k-points) and 8.3 min (bands at 45 k-points) on 16 vCPUs (Intel Xeon).", "r²SCAN+rVV10+SOC single point with band energies (6 atoms, 60 k-points, bands at 14 k-points): 4.7 min on 4 vCPUs (Intel Xeon).", "Together these used 12 vCPU-hours."]}}